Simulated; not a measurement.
{"formula": "NdPt2", "space_group": "Fd-3m", "property": "relaxed structure and ground state", "method": {"name": "optB86b-vdW", "program": "VASP 6.6.1", "in_general": "The crystal is relaxed with density functional theory in VASP, a plane-wave PAW code, using optB86b-vdW, a nonlocal van der Waals functional, with spin. DFT starts from a learned potential's guess (PET-MAD or PET-OMat) where that lies near the starting structure, and from the starting structure too where the guess goes far. A few collinear magnetic orders are tried wherever a moment survives, and the relaxation keeps the starting symmetry unless such an order lowers it. All this is at 0 K, for perfectly ordered crystals, without zero-point energy, spin–orbit coupling or a Hubbard U. VASP gives the energies, forces and stresses, and our own optimiser moves the atoms and the cell, with the stress corrected for the finite cutoff.", "caveats": ["Holding 4f in the core can leave false steps in formation energy against La and Lu, which keep it in the valence. We haven't measured them in optB86b-vdW. A frozen 4f shell overstates the lanthanides' contraction. In our r²SCAN tests against measured cells, insulators' volumes were typically 2% too large with Pr or Nd and 1 to 2% too small with Dy to Tm, against 0.5% too large with Y, La or Lu.", "Our PAW files hold the 4f electrons of Nd in the core, as those of a trivalent ion, so its 4f moments and levels are left out unless a method treats that shell by name."]}, "notes": ["Nd is calculated as trivalent, with its 4f electrons held in the core, so their moment and levels are left out.", "Holding 4f in the core can leave false steps in formation energy against La and Lu, which keep it in the valence. We haven't measured them in optB86b-vdW. A frozen 4f shell overstates the lanthanides' contraction. In our r²SCAN tests against measured cells, insulators' volumes were typically 2% too large with Pr or Nd and 1 to 2% too small with Dy to Tm, against 0.5% too large with Y, La or Lu."], "structure": {"origin_choice": 2, "cell": {"a": 7.748}, "sites": [["Nd", "8a", 0.125, 0.125, 0.125], ["Pt", "16d", 0.5, 0.5, 0.5]], "relaxed_in": "optB86b-vdW", "starting_structure": "a measured one from the Crystallography Open Database", "before_relaxation": {"space_group": "Fd-3m", "origin_choice": 2, "cell": {"a": 7.694}, "sites": [["Nd", "8a", 0.125, 0.125, 0.125], ["Pt", "16d", 0.5, 0.5, 0.5]]}}, "values": {"volume_Å3_per_atom": 19.38, "density_g_per_cm3": 15.26, "formation_energy_eV_per_atom": -1.068, "band_gap_eV": 0.0, "magnetic_order_without_4f_moments": "none"}, "measured": ["Measured at an unlisted temperature: a = 7.694 Å (Compton and Matthias, Acta Crystallographica 12, 651, 1959; COD 2310887). The relaxed volume is 2.1% larger."], "notes_on_the_results": {"notes": ["Relaxed NdPt₂: space group Fd-3m, 6 atoms in the primitive cell, 19.38 Å³ per atom, 15.26 g/cm³", "Neighbours: Nd has 12 Pt at 3.21 Å and 4 Nd at 3.35 Å. Pt has 6 Pt at 2.74 Å and 6 Nd at 3.21 Å [icosahedron].", "Formation energy: −1.068 eV per atom, from double hcp Nd (space group P6_3/mmc) and fcc Pt (space group Fm-3m).", "Magnetism: no moments. No lower state came from starting with parallel spins. Nd's 4f moment is left out, since its 4f electrons are held in the core.", "Band gap (optB86b-vdW): none, so it is a metal. The density of states at the Fermi level, averaged over about 0.1 eV, is 0.31 per eV per atom."]}, "run_times": {"this_calculation": ["The learned potential PET-OMat, first guess at the structure, which DFT may not use (6 atoms): 8 s on 4 vCPUs (Intel Xeon).", "VASP, optB86b-vdW single point, 4 runs (6 atoms): from 25 s (6×6×6 k-mesh, light settings) to 53 s (6×6×6 k-mesh, spin-polarised, light settings) on 16 vCPUs (AMD EPYC), summing to 2.5 min.", "The learned potential PET-OMat, finite-difference Hessian to precondition DFT's relaxation (6 atoms): 10 s on 4 vCPUs (Intel Xeon).", "VASP, optB86b-vdW relaxation (6 atoms, 6×6×6 k-mesh, 2 steps): 59 s on 16 vCPUs (AMD EPYC).", "VASP, optB86b-vdW single point with band energies (6 atoms, 7×7×7 k-mesh, bands at 45 k-points): 41 s on 16 vCPUs (Intel Xeon).", "Together these used 68 vCPU-minutes."]}}